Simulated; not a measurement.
{"formula": "UAs2", "space_group": "P4/nmm", "property": "relaxed structure and ground state", "method": {"name": "revPBE", "program": "dft", "in_general": "The crystal is relaxed with density functional theory in a plane-wave PAW code, using revPBE, a GGA functional, with spin. DFT starts from a learned potential's guess (PET-MAD or PET-OMat) where that lies near the starting structure, and from the starting structure too where the guess goes far. A few collinear magnetic orders are tried wherever a moment survives, and the relaxation keeps the starting symmetry unless such an order lowers it. All this is at 0 K, for perfectly ordered crystals, without zero-point energy, spin–orbit coupling, a Hubbard U or long-range dispersion forces.", "caveats": ["The moments on uranium are the spins alone, without the orbital moment, which opposes the spin and is usually as large or larger. The real moments on uranium, and their order, may be quite different, and in many such metals they vanish.", "Spin–orbit coupling, which is left out, splits the 5f bands of uranium, and DFT can miss strong correlation in them, so the real states at the Fermi level may be quite different."]}, "notes": ["The moments on uranium are the spins alone, without the orbital moment, which opposes the spin and is usually as large or larger. The real moments on uranium, and their order, may be quite different, and in many such metals they vanish.", "Uranium has no stable isotope, so this crystal is radioactive."], "values": {"volume_Å3_per_atom": 21.54, "density_g_per_cm3": 9.97, "formation_energy_eV_per_atom": -0.626, "band_gap_eV": 0.0, "magnetic_order": "antiferromagnetic", "net_spin_moment_μB_per_formula_unit": 0.0, "largest_atomic_spin_moment_μB": 1.54}, "structure": {"origin_choice": 2, "cell": {"a": 3.987, "c": 8.132}, "sites": [["U", "2c", 0.25, 0.25, 0.284], ["As", "2a", 0.75, 0.25, 0], ["As", "2c", 0.25, 0.25, 0.6433]], "relaxed_in": "revPBE", "starting_structure": "a measured one from the Crystallography Open Database", "before_relaxation": {"space_group": "P4/nmm", "origin_choice": 2, "cell": {"a": 3.954, "c": 8.116}, "sites": [["U", "2c", 0.25, 0.25, 0.2827], ["As", "2a", 0.75, 0.25, 0], ["As", "2c", 0.25, 0.25, 0.641]]}}, "measured": ["Measured at an unlisted temperature: a = 3.954 Å and c = 8.116 Å (Journal de Physique (Paris) 26, 561, 1965; COD 1541347). The relaxed volume is 1.9% larger. In the measured cell, the relaxed fractional coordinates put every atom within 0.02 Å of its measured place."], "notes_on_the_results": {"notes": ["Relaxed UAs₂: space group P4/nmm, 6 atoms in the primitive cell, 21.54 Å³ per atom, 9.97 g/cm³", "Neighbours: U has 9 As (4 at 2.88, 1 at 2.92 and 4 at 3.05 Å). As1 has 4 As at 2.82 Å and 4 U at 3.05 Å. As2 has 5 U (4 at 2.88 and 1 at 2.92 Å). The shortest U–U distance is 3.99 Å.", "Formation energy: −0.626 eV per atom, from α-U (space group Cmcm) and grey As (space group R-3m).", "Magnetism: antiferromagnetic, with no net moment. Spins are parallel out to 4.50 Å, and opposed in all of the U–U pairs at 5.41 Å and in none at 5.64 Å. The spins form (001) layers 3.5 to 4.6 Å apart, two up and two down. The moments within atomic spheres, whose radii are about 0.4 of each atom's shortest bond and so grow with it, are U ±1.54, As2 ±0.09 μB.", "This is the lowest state found from seven collinear starts. On the structure relaxed from parallel spins, rougher runs with fewer k-points give the states these energies in meV per U, by the share of U–U pairs that are opposed: this order (none at 3.98 Å, none at 4.51 Å and all at 5.42 Å), −2.2; parallel, 0; none at 3.98 Å, all at 4.51 Å and all at 5.42 Å, +7.1; none at 3.98 Å, all at 4.51 Å and none at 5.42 Å, +8.9; all at 3.98 Å, half at 4.51 Å and half at 5.42 Å, +40. With each relaxed and with the full k-points, this state lies 5.4 meV per U below parallel spins. The list leaves out further states, from +40 up.", "Band gap (revPBE): none, so it is a metal. The density of states at the Fermi level, averaged over about 0.1 eV, is 1.72 per eV per atom. Spin–orbit coupling, which is left out, splits the 5f bands of uranium, and DFT can miss strong correlation in them, so the real states at the Fermi level may be quite different."]}, "run_times": {"this_calculation": ["revPBE single point, 12 runs: from 3 s (6 atoms, 294 k-points, light settings) to 30 s (12 atoms, 324 k-points, spin-polarised) on 4 vCPUs (AMD EPYC), summing to 3.8 min.", "revPBE single point (12 atoms, 192 k-points, spin-polarised, light settings): 14 s on 16 vCPUs (AMD EPYC).", "revPBE relaxation (6 atoms, 294 k-points, spin-polarised, 6 steps): 50 s on 4 vCPUs (AMD EPYC).", "revPBE relaxation, 3 runs (spin-polarised): from 36 s (6 atoms, 648 k-points, 5 steps) to 1.8 min (12 atoms, 160 k-points, 6 steps) on 16 vCPUs, summing to 3.1 min.", "revPBE single point with band energies (12 atoms, 324 k-points, bands at 111 k-points, spin-polarised): 58 s on 16 vCPUs (Intel Xeon).", "Together these used 87 vCPU-minutes."]}}